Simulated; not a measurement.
{"formula": "CaGaTeO6", "space_group": "P-31c", "property": "plasma frequency and Fermi velocity", "method": {"name": "r²SCAN", "program": "The DFT code and BoltzTraP2 26.3.1", "known_error": "In our tests on 28 metals, its plasma frequencies missed the measured ones by 13% in the median and were mostly too high, most of all in the magnets Fe and FeSn, at 1.7 and 2.6 times the measured."}, "notes": ["BoltzTraP2 interpolated the bands from 2118 irreducible k-points. The sums over the Fermi surface are at 300 K, without spin–orbit coupling. The plasma frequency is Drude's, unscreened. All electrons are taken to have one mean free path λ, which isn't calculated. Correlations that make electrons heavier are left out.", "These are the figures of the magnetic order that is given, and can change much with that order.", "The remaining notes are on the crystal's structure and ground state.", "Without a U, r²SCAN can turn an insulating oxide or halide with moments into a metal.", "r²SCAN can give a metal moments that are too large, or that the real one lacks, and can choose the wrong order."], "structure": {"cell": {"a": 5.159, "c": 9.937}, "sites": [["Ca", "2b", 0, 0, 0], ["Ga", "2c", "1/3", "2/3", 0.25], ["Te", "2d", "2/3", "1/3", 0.25], ["O", "12i", 0.0088, 0.3713, 0.6431]], "relaxed_in": "r²SCAN", "starting_structure": "a calculated one from the Alexandria database"}, "values": {"plasma_frequency_eV": 0.89, "rms_fermi_velocity_1e5_m_per_s": 0.78, "resistivity_times_mean_free_path_1e-16_ohm_m2": 51.8, "lowest_plasma_frequency_eV": 0.73, "highest_plasma_frequency_eV": 1.15, "resistivity_times_mean_free_path_along_best_axis_1e-16_ohm_m2": 32.8, "resistivity_times_mean_free_path_along_worst_axis_1e-16_ohm_m2": 72.8, "spin_polarisation_of_current_percent": -100}, "ground_state": {"method": "r²SCAN", "program": "dft", "energy_above_hull_meV_per_atom": 129, "magnetic_order": "ferromagnetic"}, "notes_on_the_results": {"notes": ["The plasma frequency is 0.73 eV in the ab plane and 1.15 along c, with a root mean square of 0.89.", "The resistivity times λ is 72.8 × 10⁻¹⁶ Ω m² in the ab plane and 32.8 along c, with a harmonic mean of 51.8.", "The mean plasma frequency is 0.00 eV for the majority spin and 0.89 eV for the minority spin, which add in squares. In these sums the two spins have 0.00 and 0.64 states per eV and atom. With one relaxation time, the current's spin polarisation is 100%, in favour of the minority spin."]}, "run_times": {"this_property": ["r²SCAN single point with band energies, 13 runs (18 atoms, 500 k-points, spin-polarised): from 16 s (bands at 50 k-points) to 51 s (bands at 320 k-points) on 16 vCPUs (AMD EPYC), summing to 7.9 min.", "BoltzTraP2, band interpolation and Boltzmann transport, 5 runs (18 atoms): from 4 s (11 bands, 50 irreducible k-points) to 32 s (12 bands, 2,118 irreducible k-points) on 4 vCPUs (AMD EPYC), summing to 51 s.", "Together these used 2.2 vCPU-hours."]}}